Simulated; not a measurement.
{"material": "amorphous SiO₂/largely crystalline HfO₂ with an oxide layer of 75% Al and 25% Y", "family": "dipole layers between amorphous silica and largely crystalline hafnia", "design": {"dopant": "Al", "codopant": "Y", "share": 25}, "added_cations_1e14_per_cm2": {"Al": 5.44, "Y": 1.81}, "method": "Learned potentials made this structure. NEP89 quenched the two films, and PET-MAD relaxed them, and then, with every mass set to 25 u, melted the middle of the stack at 5000 K, held it at 3200 K for 4.5 ps, cooled it to 1400 K in 9 ps and then to 100 K, and relaxed it. r²SCAN at 500 eV (PAW, Γ point, dipole correction) then relaxed it for up to 12 steps, towards 0.12 eV/Å. Atoms tagged 0 stayed where the potentials put them, and those tagged 2 moved as one body. The undoped stacks' and crystalline oxides' values were calculated beforehand in the DFT code, with the same PAW files. A threshold shift is the vacuum step of a blank, which is the same stack with a layer of HfO₂, less this stack's.", "check_against_measurements": "This method missed its check: for six elements, differences between mean shifts were 0.32 V off, where 0.25 was allowed and predicting no change gives 0.44. That supports a large change's direction, and not its size. The other quantities are unchecked. Measured with Al alone, in other stacks: +40 mV for each 10¹⁴/cm² (Suarez-Segovia et al., IEEE Electron Device Letters), and +0.12 V for 0.56 nm of its oxide (Zheng et al., IEEE Transactions on Electron Devices, 2022). Measured with Y alone, in other stacks: −0.14 V for 0.1 nm of its oxide, and −0.22 V for 0.7 nm (Zheng et al., IEEE Transactions on Electron Devices, 2022).", "limits": "There is no silicon channel, gate metal or fixed charge, and the layer was put at the interface by hand. The potentials have no explicit long-range electrostatics. PET-MAD's energies favour large dipoles more than r²SCAN's do, so it probably exaggerates differences between layers. The slab's free faces can set its gap. The melt's height is fixed by an assumed volume for each oxide, which the added thickness mostly repeats.", "note": "This is one small glass. Its step scatters from glass to glass by 0.6 to 1.2 V, depending on the layer, so only the mean of many is a prediction. A state's shares are as the DFT code divides it among the atoms, and another division would give other shares.", "zero_of_the_shifts": "The blank only adds HfO₂ to HfO₂, which should shift nothing, yet its vacuum step lies 0.26 ± 0.05 V from that of the stack with no layer, for an unknown cause. So the zero of these shifts is unsure by about that much, and those from the blank were mostly more negative than the measured ones. This layer's mean shift is negative from the blank and positive from the stack with no layer, so the calculation doesn't show which way it moves a threshold.", "threshold_shift_of_all_cells_V": {"mean": -0.074, "standard_error": 0.081, "cells": 128, "mean_from_the_stack_with_no_layer": 0.19}, "r2SCAN": {"vacuum_step_hafnia_less_silica_eV": -2.46, "slab_gap_eV": 3.312, "highest_filled_state_shares": {"O": 0.95, "Si": 0.03, "Hf": 0.0, "Y": 0.01, "Al": 0.01}, "lowest_empty_state_shares": {"O": 0.4, "Si": 0.0, "Hf": 0.6, "Y": 0.0, "Al": 0.0}, "threshold_shift_V": 1.358, "largest_force_left_eV_per_angstrom": 0.081, "dopants": {"Al": {"effective_coordination_number": 4.04, "oxygen_bond_angstrom": 1.774, "share_of_its_oxygens_on_Si": 0.62, "share_of_its_oxygens_on_Hf": 0.43}, "Y": {"effective_coordination_number": 5.06, "oxygen_bond_angstrom": 2.288, "share_of_its_oxygens_on_Si": 0.82, "share_of_its_oxygens_on_Hf": 0.18}}, "Si_O_Si_bridges": 38, "oxygens_on_one_Si": 20, "O_O_bonds": 0}, "structure_from_the_learned_potentials": {"cell_angstrom": [10.5, 10.5, 28.0], "elements": "O Si O Si O O Si Si O Si O Si O O O O Si O O O O Si Si O O O Si O O O O O Si O O O O Si O O O O Si O O Si Si Si O O O Si O O Si O O O O O O Si Si O O O O O Si Si Si Si O O O O O Hf O Hf O Hf O O O O Hf O O O Hf O O O Hf Hf O O O O O Hf O O O Hf O O O O O Hf Hf Hf Hf Hf Hf O O Hf O O O O Hf Hf O Hf O O Hf O Hf O O O O Hf Hf Hf O O O O Y Al Al Al O O O Al O O Y O Al O O O O Al O O", "tags": "11000111100000111010100001100110101010001001010000001100100111111111110012121112111122121221121111122122122212211212212221221212222211112212121111111111111111111111", "positions_angstrom": [[9.644, 0.909, 11.995], [6.374, 3.687, 10.341], [5.775, 4.204, 5.272], [0.482, 7.724, 5.915], [7.397, 4.171, 7.281], [2.077, 3.944, 9.795], [5.578, 10.22, 10.813], [4.154, 6.78, 11.579], [4.785, 3.694, 10.268], [7.151, 4.893, 5.835], [1.87, 5.605, 8.15], [2.647, 4.184, 8.161], [4.549, 8.046, 6.173], [10.038, 4.964, 7.146], [6.997, 2.548, 9.351], [8.701, 8.993, 13.382], [6.463, 6.483, 9.532], [0.224, 9.252, 5.37], [7.652, 7.618, 9.394], [6.677, 8.81, 7.286], [5.458, 1.231, 11.518], [1.114, 0.074, 5.823], [10.056, 5.0, 5.515], [2.691, 8.866, 8.076], [0.391, 0.531, 7.191], [0.922, 5.532, 11.8], [6.103, 2.219, 12.708], [0.072, 7.45, 7.49], [1.223, 1.496, 5.042], [10.293, 5.695, 9.66], [1.632, 1.554, 11.17], [8.544, 4.627, 5.011], [2.846, 8.818, 9.743], [0.797, 4.043, 5.035], [3.7, 10.242, 13.663], [3.434, 2.932, 5.326], [6.708, 10.082, 9.621], [5.918, 7.465, 6.804], [4.088, 4.281, 7.425], [10.306, 6.548, 5.033], [4.103, 9.827, 10.172], [8.363, 1.619, 7.376], [0.286, 5.98, 8.171], [7.113, 5.05, 9.824], [2.669, 10.062, 5.876], [7.791, 8.327, 14.599], [9.507, 0.617, 7.999], [7.537, 9.067, 8.631], [5.611, 6.534, 8.096], [2.092, 7.518, 5.863], [8.942, 9.605, 8.103], [4.738, 3.371, 6.229], [10.238, 3.3, 10.873], [9.962, 1.142, 9.45], [7.131, 2.637, 7.766], [1.788, 3.089, 7.288], [5.854, 4.787, 15.152], [5.706, 2.26, 6.999], [6.842, 6.506, 5.867], [8.725, 8.666, 15.876], [6.021, 9.36, 12.081], [0.06, 1.658, 10.879], [7.344, 5.305, 15.363], [5.614, 6.755, 10.877], [2.317, 3.74, 13.587], [3.237, 7.333, 10.334], [6.906, 3.346, 11.859], [1.415, 9.015, 10.475], [2.25, 10.112, 14.32], [0.643, 4.57, 10.53], [1.808, 2.898, 5.651], [3.081, 8.616, 6.51], [7.695, 5.529, 17.024], [2.08, 8.921, 22.985], [9.08, 5.277, 19.238], [5.58, 8.919, 22.981], [6.906, 8.232, 18.012], [0.454, 6.617, 18.756], [9.079, 0.142, 19.304], [3.831, 2.522, 22.548], [2.138, 2.578, 18.934], [3.914, 1.482, 18.849], [1.823, 0.921, 15.143], [3.607, 5.323, 17.395], [3.833, 3.991, 21.157], [7.332, 3.99, 21.166], [3.944, 4.052, 14.847], [2.089, 6.478, 22.93], [2.056, 7.87, 19.164], [0.33, 3.994, 21.169], [7.33, 2.517, 22.552], [1.067, 6.978, 13.769], [9.28, 7.78, 18.826], [9.08, 6.477, 22.937], [3.756, 6.541, 18.863], [0.32, 1.4, 18.899], [2.795, 5.775, 14.995], [7.278, 0.149, 17.287], [2.031, 5.294, 19.346], [2.084, 3.67, 22.977], [7.334, 1.265, 20.966], [5.546, 9.567, 17.313], [3.838, 6.519, 20.971], [0.322, 1.268, 20.971], [0.36, 5.108, 17.305], [5.583, 5.108, 21.454], [0.328, 9.24, 21.172], [7.333, 6.518, 20.975], [9.455, 1.152, 14.891], [3.829, 9.239, 21.165], [9.078, 3.669, 22.985], [9.144, 4.002, 17.492], [2.115, 4.036, 17.535], [3.832, 7.77, 22.558], [2.24, 9.204, 17.639], [0.33, 7.773, 22.565], [9.08, 5.11, 21.461], [2.018, 0.067, 19.258], [5.581, 1.226, 22.917], [7.33, 7.77, 22.562], [3.829, 1.264, 20.966], [4.75, 2.832, 13.376], [7.332, 9.237, 21.167], [5.582, 6.475, 22.931], [7.299, 1.592, 18.758], [0.329, 2.522, 22.555], [5.557, 2.555, 18.78], [5.581, 10.353, 21.448], [0.332, 6.52, 20.98], [9.078, 8.921, 22.989], [2.079, 10.357, 21.454], [5.578, 3.667, 22.978], [8.825, 9.335, 17.678], [7.684, 6.684, 14.549], [5.54, 10.493, 19.223], [1.051, 7.556, 16.945], [2.078, 1.23, 22.922], [9.078, 10.357, 21.455], [7.432, 6.516, 18.845], [2.083, 5.11, 21.455], [3.313, 2.978, 16.366], [9.076, 1.226, 22.928], [9.123, 2.663, 19.049], [5.627, 5.772, 19.301], [0.375, 7.953, 11.983], [5.003, 9.07, 13.446], [0.366, 1.206, 15.937], [8.056, 2.327, 15.131], [7.017, 1.675, 13.918], [0.243, 10.445, 17.284], [0.291, 2.58, 17.042], [9.679, 0.024, 13.444], [4.125, 7.67, 12.925], [0.853, 9.735, 13.473], [3.251, 2.92, 11.634], [6.223, 8.924, 14.871], [1.81, 7.218, 15.332], [4.107, 8.163, 17.679], [8.483, 4.104, 15.141], [7.82, 2.515, 16.912], [3.815, 0.185, 17.28], [2.038, 5.465, 13.233], [3.523, 5.4, 12.148], [2.445, 8.897, 15.467]]}, "structure_after_r2SCAN": {"cell_angstrom": [10.5, 10.5, 28.0], "elements": "O Si O Si O O Si Si O Si O Si O O O O Si O O O O Si Si O O O Si O O O O O Si O O O O Si O O O O Si O O Si Si Si O O O Si O O Si O O O O O O Si Si O O O O O Si Si Si Si O O O O O Hf O Hf O Hf O O O O Hf O O O Hf O O O Hf Hf O O O O O Hf O O O Hf O O O O O Hf Hf Hf Hf Hf Hf O O Hf O O O O Hf Hf O Hf O O Hf O Hf O O O O Hf Hf Hf O O O O Y Al Al Al O O O Al O O Y O Al O O O O Al O O", "tags": "11000111100000111010100001100110101010001001010000001100100111111111110012121112111122121221121111122122122212211212212221221212222211112212121111111111111111111111", "positions_angstrom": [[9.65, 0.953, 11.943], [6.426, 3.693, 10.354], [5.775, 4.204, 5.272], [0.482, 7.724, 5.915], [7.397, 4.171, 7.281], [2.122, 3.909, 9.768], [5.612, 10.185, 10.734], [4.118, 6.733, 11.638], [4.84, 3.684, 10.291], [7.151, 4.893, 5.835], [1.87, 5.605, 8.15], [2.647, 4.184, 8.161], [4.549, 8.046, 6.173], [10.038, 4.964, 7.146], [7.035, 2.575, 9.349], [8.887, 8.848, 13.065], [6.441, 6.494, 9.515], [0.224, 9.252, 5.37], [7.62, 7.636, 9.424], [6.677, 8.81, 7.286], [5.506, 1.172, 11.455], [1.114, 0.074, 5.823], [10.056, 5.0, 5.515], [2.691, 8.866, 8.076], [0.391, 0.531, 7.191], [0.967, 5.228, 11.849], [6.203, 2.113, 12.636], [0.072, 7.45, 7.49], [1.223, 1.496, 5.042], [10.414, 5.768, 9.723], [1.624, 1.609, 11.17], [8.544, 4.627, 5.011], [2.783, 8.909, 9.733], [0.797, 4.043, 5.035], [3.904, 10.112, 13.325], [3.434, 2.932, 5.326], [6.702, 10.142, 9.526], [5.918, 7.465, 6.804], [4.088, 4.281, 7.425], [10.306, 6.548, 5.033], [4.115, 9.79, 10.142], [8.363, 1.619, 7.376], [0.286, 5.98, 8.171], [7.123, 5.101, 9.907], [2.669, 10.062, 5.876], [8.058, 8.148, 14.285], [9.507, 0.617, 7.999], [7.537, 9.067, 8.631], [5.611, 6.534, 8.096], [2.092, 7.518, 5.863], [8.942, 9.605, 8.103], [4.738, 3.371, 6.229], [10.162, 3.267, 10.666], [9.987, 1.091, 9.431], [7.131, 2.637, 7.766], [1.788, 3.089, 7.288], [6.123, 4.663, 14.904], [5.706, 2.26, 6.999], [6.842, 6.506, 5.867], [9.046, 8.402, 15.532], [6.154, 9.248, 11.904], [0.06, 1.657, 10.819], [7.636, 5.143, 15.007], [5.41, 6.8, 10.7], [2.501, 3.576, 13.651], [2.935, 7.472, 10.696], [6.984, 3.294, 11.847], [1.306, 9.203, 10.281], [2.458, 9.999, 13.99], [0.675, 4.468, 10.484], [1.808, 2.898, 5.651], [3.081, 8.616, 6.51], [8.054, 5.406, 16.635], [2.448, 8.768, 22.57], [9.418, 5.118, 18.859], [5.949, 8.766, 22.566], [7.257, 8.098, 17.667], [0.786, 6.504, 18.393], [9.439, -0.025, 18.925], [4.199, 2.368, 22.132], [2.42, 2.442, 18.648], [4.262, 1.416, 18.321], [2.103, 0.848, 14.769], [4.003, 5.058, 17.012], [4.202, 3.838, 20.742], [7.701, 3.837, 20.75], [4.205, 3.958, 14.832], [2.457, 6.325, 22.515], [2.463, 7.681, 18.78], [0.698, 3.841, 20.754], [7.698, 2.364, 22.137], [1.25, 6.882, 13.566], [9.607, 7.634, 18.499], [9.448, 6.324, 22.522], [4.153, 6.354, 18.427], [0.648, 1.259, 18.514], [2.876, 5.629, 14.932], [7.687, -0.02, 16.881], [2.396, 5.144, 18.935], [2.452, 3.517, 22.562], [7.703, 1.112, 20.551], [5.945, 9.392, 16.864], [4.207, 6.366, 20.556], [0.691, 1.115, 20.556], [0.673, 5.009, 16.958], [5.951, 4.955, 21.038], [0.696, 9.086, 20.757], [7.702, 6.364, 20.56], [9.685, 0.959, 14.645], [4.197, 9.086, 20.75], [9.447, 3.515, 22.57], [9.471, 3.862, 17.132], [2.379, 3.878, 17.256], [4.2, 7.617, 22.143], [2.642, 9.069, 17.305], [0.698, 7.62, 22.15], [9.449, 4.956, 21.046], [2.386, -0.077, 18.847], [5.95, 1.072, 22.502], [7.699, 7.616, 22.146], [4.198, 1.111, 20.551], [4.881, 2.724, 13.353], [7.701, 9.084, 20.752], [5.95, 6.322, 22.516], [7.622, 1.41, 18.373], [0.697, 2.368, 22.14], [5.928, 2.437, 18.411], [5.95, 10.2, 21.033], [0.701, 6.367, 20.565], [9.447, 8.768, 22.574], [2.447, 10.204, 21.039], [5.946, 3.514, 22.563], [9.232, 9.175, 17.287], [7.892, 6.522, 14.164], [5.922, 10.398, 18.798], [1.237, 7.553, 16.662], [2.447, 1.076, 22.507], [9.447, 10.204, 21.04], [7.794, 6.384, 18.449], [2.452, 4.957, 21.04], [3.744, 2.678, 16.344], [9.445, 1.073, 22.513], [9.477, 2.509, 18.676], [5.998, 5.608, 18.903], [0.669, 7.685, 11.638], [5.222, 8.946, 13.305], [0.655, 1.1, 15.574], [8.324, 2.162, 14.815], [7.134, 1.478, 13.781], [0.571, 10.345, 16.906], [0.634, 2.485, 16.67], [9.889, -0.161, 13.184], [4.381, 7.473, 13.038], [1.058, 9.594, 13.184], [3.326, 2.847, 11.625], [6.508, 8.794, 14.683], [1.995, 7.159, 15.086], [4.489, 7.98, 17.266], [8.75, 3.938, 14.742], [8.113, 2.408, 16.579], [4.209, -0.006, 16.863], [2.103, 5.26, 13.238], [3.54, 5.309, 12.115], [2.681, 8.812, 15.16]]}, "run_times": ["melt and quench of 2 cells with the learned potential PET-MAD, 64 runs (164 atoms): 2,008 to 5,995 s each on 4 vCPUs (AMD EPYC, Intel Xeon).", "r²SCAN relaxation, 128 runs (164 atoms): 88 to 833 s each on 16 vCPUs (AMD EPYC, Intel Xeon).", "HSE06 single point, 4 runs (164 atoms): 411 to 614 s each on 16 vCPUs (AMD EPYC)."]}